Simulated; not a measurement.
{"formula": "Mg2PdO4", "space_group": "Imma", "property": "infrared spectrum", "method": {"name": "r²SCAN, from the harmonic vibrations at Γ and the Born charges", "program": "dft", "known_error": "In our tests of r²SCAN on 200 measured infrared and Raman lines of 41 crystals, half of the frequencies were within 1.6% and nine in ten within 7%, soft ones worst, but no intensity was compared with a measurement."}, "notes": ["By symmetry, the optical modes are 5Ag + 2B1g + 4B2g + 4B3g, seen in Raman spectra alone; 8B1u + 6B2u + 6B3u, seen in infrared spectra alone; and 4Au, seen in neither.", "Only a few kinds of bond are examined in naming a mode's motion, so it may also stretch others.", "The lines are at their harmonic, transverse frequencies. Stability away from Γ wasn't calculated. Intensities are areas, averaged over directions and for a mole of the formula as it's written. A relative one has the largest as 100, and is null where symmetry forbids the line. Brackets give the direction of the field that is absorbed. Only the main shares of the kinetic energy are given."], "caution": "The crystal's structure or ground state is in some doubt; see the notes after the results.", "values": {"infrared_active_lines": 20, "strongest_line_cm-1": 518, "its_intensity_km_per_mol": 1092, "total_intensity_km_per_mol": 3916, "highest_polar_longitudinal_frequency_cm-1": 717, "lines": [{"frequency_cm-1": 175, "symmetry": "B2u (∥ b)", "relative_intensity": 0, "raman_active": false, "kinetic_energy": "Pd 71%, O 23%"}, {"frequency_cm-1": 199, "symmetry": "Au", "relative_intensity": null, "raman_active": false, "kinetic_energy": "Pd 67%, O 19%"}, {"frequency_cm-1": 202, "symmetry": "B3u (∥ a)", "relative_intensity": 0, "raman_active": false, "kinetic_energy": "Mg 56%, O 27%, Pd 16%"}, {"frequency_cm-1": 230, "symmetry": "B2u (∥ b)", "relative_intensity": 3, "raman_active": false, "kinetic_energy": "Mg 48%, Pd 30%, O 22%"}, {"frequency_cm-1": 234, "symmetry": "B3u (∥ a)", "relative_intensity": 12, "raman_active": false, "kinetic_energy": "Mg 81%, O 17%"}, {"frequency_cm-1": 250, "symmetry": "B1u (∥ c)", "relative_intensity": 3, "raman_active": false, "kinetic_energy": "Mg 48%, Pd 37%"}, {"frequency_cm-1": 259, "symmetry": "Ag", "relative_intensity": null, "raman_active": true, "kinetic_energy": "Mg 57%, O 43%"}, {"frequency_cm-1": 260, "symmetry": "B3g", "relative_intensity": null, "raman_active": true, "kinetic_energy": "Mg 57%, O 43%"}, {"frequency_cm-1": 271, "symmetry": "B2g", "relative_intensity": null, "raman_active": true, "kinetic_energy": "Mg 72%, O 28%"}, {"frequency_cm-1": 310, "symmetry": "B1u (∥ c)", "relative_intensity": 4, "raman_active": false, "kinetic_energy": "Mg 64%, Pd 33%"}, {"frequency_cm-1": 313, "symmetry": "B1g", "relative_intensity": null, "raman_active": true, "kinetic_energy": "O 100%", "motion": "stretches Mg–O"}, {"frequency_cm-1": 316, "symmetry": "Au", "relative_intensity": null, "raman_active": false, "kinetic_energy": "Mg 69%, Pd 21%"}, {"frequency_cm-1": 345, "symmetry": "B3u (∥ a)", "relative_intensity": 17, "raman_active": false, "kinetic_energy": "Mg 79%", "motion": "stretches Mg–O"}, {"frequency_cm-1": 346, "symmetry": "B2g", "relative_intensity": null, "raman_active": true, "kinetic_energy": "O 83%, Mg 17%"}, {"frequency_cm-1": 383, "symmetry": "B1u (∥ c)", "relative_intensity": 2, "raman_active": false, "kinetic_energy": "Mg 56%, Pd 39%"}, {"frequency_cm-1": 400, "symmetry": "Ag", "relative_intensity": null, "raman_active": true, "kinetic_energy": "O 72%, Mg 28%"}, {"frequency_cm-1": 413, "symmetry": "B2u (∥ b)", "relative_intensity": 6, "raman_active": false, "kinetic_energy": "Mg 85%", "motion": "stretches Mg–O"}, {"frequency_cm-1": 445, "symmetry": "B3u (∥ a)", "relative_intensity": 9, "raman_active": false, "kinetic_energy": "O 73%, Mg 24%", "motion": "stretches Mg–O"}, {"frequency_cm-1": 453, "symmetry": "B1u (∥ c)", "relative_intensity": 39, "raman_active": false, "kinetic_energy": "Mg 87%", "motion": "stretches Mg–O"}, {"frequency_cm-1": 466, "symmetry": "B3g", "relative_intensity": null, "raman_active": true, "kinetic_energy": "O 86%", "motion": "stretches Pd–O and Mg–O"}, {"frequency_cm-1": 469, "symmetry": "B1u (∥ c)", "relative_intensity": 7, "raman_active": false, "kinetic_energy": "O 87%", "motion": "stretches Mg–O"}, {"frequency_cm-1": 474, "symmetry": "Au", "relative_intensity": null, "raman_active": false, "kinetic_energy": "O 86%", "motion": "stretches Pd–O"}, {"frequency_cm-1": 475, "symmetry": "B3u (∥ a)", "relative_intensity": 23, "raman_active": false, "kinetic_energy": "O 63%, Mg 33%", "motion": "stretches Mg–O"}, {"frequency_cm-1": 489, "symmetry": "B2g", "relative_intensity": null, "raman_active": true, "kinetic_energy": "O 96%"}, {"frequency_cm-1": 495, "symmetry": "B1g", "relative_intensity": null, "raman_active": true, "kinetic_energy": "O 100%", "motion": "stretches Pd–O"}, {"frequency_cm-1": 499, "symmetry": "Au", "relative_intensity": null, "raman_active": false, "kinetic_energy": "O 84%, Mg 15%", "motion": "stretches Mg–O"}, {"frequency_cm-1": 502, "symmetry": "B2u (∥ b)", "relative_intensity": 8, "raman_active": false, "kinetic_energy": "O 69%, Pd 19%", "motion": "stretches Pd–O"}, {"frequency_cm-1": 518, "symmetry": "B2u (∥ b)", "relative_intensity": 100, "raman_active": false, "kinetic_energy": "O 68%, Pd 26%", "motion": "stretches Pd–O"}, {"frequency_cm-1": 526, "symmetry": "Ag", "relative_intensity": null, "raman_active": true, "kinetic_energy": "O 98%"}, {"frequency_cm-1": 535, "symmetry": "B1u (∥ c)", "relative_intensity": 33, "raman_active": false, "kinetic_energy": "O 77%, Pd 21%", "motion": "stretches Pd–O"}, {"frequency_cm-1": 543, "symmetry": "B2g", "relative_intensity": null, "raman_active": true, "kinetic_energy": "O 92%", "motion": "stretches Mg–O"}, {"frequency_cm-1": 543, "symmetry": "B3g", "relative_intensity": null, "raman_active": true, "kinetic_energy": "O 93%", "motion": "stretches Pd–O"}, {"frequency_cm-1": 586, "symmetry": "Ag", "relative_intensity": null, "raman_active": true, "kinetic_energy": "O 91%", "motion": "stretches Mg–O and Pd–O"}, {"frequency_cm-1": 596, "symmetry": "B1u (∥ c)", "relative_intensity": 4, "raman_active": false, "kinetic_energy": "O 91%", "motion": "stretches Pd–O and Mg–O"}, {"frequency_cm-1": 599, "symmetry": "B3u (∥ a)", "relative_intensity": 33, "raman_active": false, "kinetic_energy": "O 80%, Pd 17%", "motion": "stretches Pd–O and Mg–O"}, {"frequency_cm-1": 634, "symmetry": "B2u (∥ b)", "relative_intensity": 26, "raman_active": false, "kinetic_energy": "O 74%, Mg 21%", "motion": "stretches Mg–O"}, {"frequency_cm-1": 635, "symmetry": "B3g", "relative_intensity": null, "raman_active": true, "kinetic_energy": "O 78%, Mg 22%", "motion": "stretches Mg–O"}, {"frequency_cm-1": 649, "symmetry": "B1u (∥ c)", "relative_intensity": 30, "raman_active": false, "kinetic_energy": "O 83%", "motion": "stretches Mg–O"}, {"frequency_cm-1": 652, "symmetry": "Ag", "relative_intensity": null, "raman_active": true, "kinetic_energy": "O 96%", "motion": "stretches Mg–O"}]}, "structure": {"cell": {"a": 5.928, "b": 6.043, "c": 8.519}, "sites": [["Mg", "4c", 0.25, 0.25, 0.25], ["Mg", "4e", 0, 0.25, 0.6425], ["Pd", "4a", 0, 0, 0], ["O", "8h", 0, 0.0194, 0.2355], ["O", "8i", 0.2265, 0.25, 0.0029]], "relaxed_in": "r²SCAN", "starting_structure": "a calculated one, made by putting other elements into a structure from the Materials Project or the Crystallography Open Database and relaxing it with the learned potential PET-OMat"}, "ground_state": {"method": "r²SCAN", "program": "dft", "energy_above_hull_meV_per_atom": 17, "magnetic_order": "none"}, "notes_on_the_results": {"notes": ["The Born charges, as means over directions and each element's atoms, are 2.07 for Mg, 2.73 for Pd and −1.72 for O. A line's dipole needn't follow from the mean Born charges, since their principal values run from 0.78 to 3.03 for Mg, from 1.34 to 4.53 for Pd and from −2.70 to −0.80 for O.", "The remaining notes are on the crystal's structure and ground state.", "The crystal lies 17 meV per atom above another structure of this formula, one built by analogy with a form of Ni₂PdO₄, in space group Cmmm.", "In our tests on compounds of Rh, Ir, Pd, Pt or Au with oxygen or a halogen, so narrow a gap in r²SCAN was typically 45 to 65% narrower than HSE06's, which may itself be too wide."]}, "run_times": {"this_property": ["r²SCAN DFPT Γ-point phonons, permittivity and Born charges with their ground state (14 atoms, 144 k-points, further k-points of its own for the field's response): 6 s on one H100 GPU."]}}